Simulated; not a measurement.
{"formula": "La2O3", "space_group": "Ia-3", "property": "a dopant's or impurity's charge states, levels and formation energy", "of": {"defect": "Se on O's site"}, "series": ["Guests on O's site in La2O3 (Ia-3)", "Se on O's site in different crystals"], "results": {"r²SCAN": {"method": {"name": "r²SCAN supercell at one k-point, searched from several starting structures in PBEsol, corrected for its size, and set against HSE06's band edges, with the energies of the states that are stable or nearly so from a larger supercell of 160 atoms", "program": "VASP 6.6.1 for the supercells and the alignment of the band edges, and our DFT code for the host's permittivities, gap in HSE06 and competing phases, with our own scripts for the search, the relaxations and the size correction", "known_error": "As it's run here, against 16 measured levels of s and p elements on a site (12 in Si or Ge), this method was 0.09 eV off on average, or 7% of the gap (34% at worst), where guessing mid-gap is 31% off. That passed our mark. It gave no value for 2 more. The tests of the method as it's run here weren't blind: the calculation, and our rules for which values count, were refined after results on those cases had been seen, though nothing was fitted to them. Formation energies were checked only for 8 interstitial 3d metals in Si, and were 0.43 eV (16%) from measured ones on average, and mostly too low.", "formation_energies": "They are VASP's, all lowered by 0.10 eV, which is our DFT code's difference from it on single points at a charge of 0, each with its own elements. That is because VASP's PAW files here are lighter. At a charge of +6 the shifted energy still lies about 0.14 eV above our DFT code's."}, "values": {"host_band_gap_in_HSE06_eV": 4.92, "stable_charges": [6, 4, 2, 0, -1], "further_charges_may_be_stable": true, "transition_levels": [{"charges": "+6/+4", "above_valence_band_eV": 0.79, "below_conduction_band_eV": 4.14}, {"charges": "+4/+2", "above_valence_band_eV": 1.07, "below_conduction_band_eV": 3.86}, {"charges": "+2/0", "above_valence_band_eV": 1.82, "below_conduction_band_eV": 3.1}, {"charges": "0/-1", "above_valence_band_eV": 4.43, "below_conduction_band_eV": 0.49}], "formation_energy_with_fermi_level_at_valence_band_top_eV": {"+6": -4.99, "+5": -3.62, "+4": -3.41, "+2": -1.28, "0": 2.36, "-1": 6.8}, "formation_energy_with_fermi_level_in_mid_gap_eV": 2.36, "growth_for_these_energies": {"favours_the_defect": "most", "chemical_potentials_from_elements_at_0_K_eV": {"Se": -0.26}, "in_equilibrium_with": ["solid La₂O₂Se from the Materials Project"]}, "unpaired_electrons": {"+6": 0, "+4": 0, "+2": 0, "0": 0, "-1": 1}}, "bader_charges": {"method": "Bader's partition of r²SCAN's density in our DFT code, on VASP's structures and spins, in units of e. They are usually much smaller than formal charges.", "by_the_cell's_charge": {"+6": {"guest": 1.89, "atom_that_it_replaces": -1.4, "nearest_neighbours": [{"element": "O", "count": 3, "mean_charge": -1.2, "in_the_perfect_crystal": -1.4}]}, "+4": {"guest": 0.76, "atom_that_it_replaces": -1.4, "nearest_neighbours": [{"element": "O", "count": 2, "mean_charge": -1.19, "in_the_perfect_crystal": -1.4}]}, "+2": {"guest": -0.28, "atom_that_it_replaces": -1.4, "nearest_neighbours": [{"element": "O", "count": 1, "mean_charge": -1.17, "in_the_perfect_crystal": -1.4}]}, "0": {"guest": -1.22, "atom_that_it_replaces": -1.4, "nearest_neighbours": [{"element": "La", "count": 4, "mean_charge": 2.04, "in_the_perfect_crystal": 2.1}, {"element": "O", "count": 2, "mean_charge": -1.39, "in_the_perfect_crystal": -1.4}]}, "−1": {"guest": -1.24, "atom_that_it_replaces": -1.4, "nearest_neighbours": [{"element": "La", "count": 4, "mean_charge": 1.95, "in_the_perfect_crystal": 2.1}, {"element": "O", "count": 3, "mean_charge": -1.39, "in_the_perfect_crystal": -1.4}]}}}, "second_code": {"method": "Our DFT code repeated the stable states in r²SCAN as single points on VASP's structures and spins, with its own PAW files and its own energies of the elements. It then searched each for a lower electronic state, with the spin free and the atoms held. The structures, the band edges, any change in a larger supercell and any hydrogen-like estimate are taken from the first calculation, so those aren't checked.", "levels_above_valence_band": {"(+6/+4)": {"VASP_eV": 0.79, "dft_eV": 0.82, "difference_as_percent_of_the_gap": 0.7}, "(+4/+2)": {"VASP_eV": 1.07, "dft_eV": 1.09, "difference_as_percent_of_the_gap": 0.5}, "(+2/0)": {"VASP_eV": 1.82, "dft_eV": 1.83, "difference_as_percent_of_the_gap": 0.2}, "(0/−1)": {"VASP_eV": 4.43, "dft_eV": 4.42, "difference_as_percent_of_the_gap": -0.3}}, "formation_energy_from_the_elements_in_mid_gap": {"VASP_eV": 3.89, "dft_eV": 3.79, "difference_as_percent": -2.6}, "search_by_charge": {"+6": "It found no state more than 0.05 eV lower.", "+4": "It found no state more than 0.05 eV lower.", "+2": "It found no state more than 0.05 eV lower.", "0": "It found no state more than 0.05 eV lower.", "−1": "It found no state more than 0.05 eV lower."}}, "g0w0": {"method": "Our DFT code ran G₀W₀ from r²SCAN, without spin–orbit coupling, on the host's own cell, with a k-mesh of 2×2×2, and on the defect's closed shells, with the supercell's 80 sites and one k-point. A closed shell's quasiparticle gives the level with the atoms held, and our own code corrects that for the cell's size, taking its charge as a point. VASP's energy of the relaxation that follows is added where an electron leaves, and subtracted where one arrives. A level that takes several electrons at once is the mean of its steps. These levels weren't converged in the cell's size or checked against measurements, and a d or f level can depend strongly on the functional from which G₀W₀ starts.", "host's_gap_eV": 5.26, "levels": {"(+6/+4)": {"r²SCAN's_level_as_percent_of_HSE06's_gap": 16, "G₀W₀'s_level_above_its_valence_band_eV": 0.76, "as_percent_of_its_gap": 14, "steps": [{"from_charge": 6, "to_charge": 5, "G₀W₀'s_level_with_the_atoms_held_eV": 3.38, "change_in_a_larger_supercell_eV": -0.17}, {"from_charge": 4, "to_charge": 5, "G₀W₀'s_level_with_the_atoms_held_eV": -0.5, "change_in_a_larger_supercell_eV": -0.16}]}, "(+4/+2)": {"r²SCAN's_level_as_percent_of_HSE06's_gap": 22, "doubt": "Our DFT code warned of this quasiparticle, or it mixes several of r²SCAN's orbitals.", "G₀W₀'s_level_above_its_valence_band_eV": 1.2, "as_percent_of_its_gap": 23, "steps": [{"from_charge": 4, "to_charge": 3, "G₀W₀'s_level_with_the_atoms_held_eV": 4.28, "change_in_a_larger_supercell_eV": -0.04}, {"from_charge": 2, "to_charge": 3, "G₀W₀'s_level_with_the_atoms_held_eV": -0.16, "r²SCAN's_relaxation_energy_eV": 0.52, "change_in_a_larger_supercell_eV": -0.08}]}, "(+2/0)": {"G₀W₀'s_level_above_its_valence_band_eV": 1.98, "as_percent_of_its_gap": 38, "steps": [{"from_charge": 2, "to_charge": 1, "G₀W₀'s_level_with_the_atoms_held_eV": 4.24, "r²SCAN's_relaxation_energy_eV": 1.86, "change_in_a_larger_supercell_eV": -0.05}, {"from_charge": 0, "to_charge": 1, "G₀W₀'s_level_with_the_atoms_held_eV": 0.71, "r²SCAN's_relaxation_energy_eV": 0.93, "change_in_a_larger_supercell_eV": -0.02}]}}}}, "HSE06": {"method": {"name": "HSE06 supercell at one k-point, with the atoms relaxed from where r²SCAN left them after a search in PBEsol, and corrected for its size, with r²SCAN's changes of energy in a larger supercell of 160 atoms", "program": "Our DFT code, after the semilocal runs in VASP 6.6.1, with our own scripts for the search, the relaxations and the size correction", "known_error": "As it's run here, against 18 measured levels of s and p elements on a site (13 in Si or Ge), this method was 0.08 eV off on average, or 9% of the gap (36% at worst), and mostly too high, where guessing mid-gap is 32% off. That passed our mark. The tests of the method as it's run here weren't blind: the calculation, and our rules for which values count, were refined after results on those cases had been seen, though nothing was fitted to them."}, "values": {"host_band_gap_eV": 4.94, "stable_charges": [6, 4, 2, 0, -1], "further_charges_may_be_stable": true, "transition_levels": [{"charges": "+6/+4", "above_valence_band_eV": 0.94, "below_conduction_band_eV": 4.0}, {"charges": "+4/+2", "above_valence_band_eV": 1.19, "below_conduction_band_eV": 3.76}, {"charges": "+2/0", "above_valence_band_eV": 1.91, "below_conduction_band_eV": 3.03}, {"charges": "0/-1", "above_valence_band_eV": 4.51, "below_conduction_band_eV": 0.43}]}}, "DD-RSH-CAM": {"method": {"name": "DD-RSH-CAM supercell at one k-point, with the atoms relaxed from where r²SCAN left them after a search in PBEsol, and corrected for its size, with r²SCAN's changes of energy in a larger supercell of 160 atoms", "program": "Our DFT code, after the semilocal runs in VASP 6.6.1, with our own scripts for the search, the relaxations and the size correction", "known_error": "As it's run here, against 16 measured levels of s and p elements on a site (13 in Si or Ge), this method was 0.10 eV off on average, or 10% of the gap (42% at worst), and mostly too high, where guessing mid-gap is 31% off. That passed our mark. It gave no value for 2 more. The tests of the method as it's run here weren't blind: the calculation, and our rules for which values count, were refined after results on those cases had been seen, though nothing was fitted to them."}, "values": {"host_band_gap_eV": 6.22, "stable_charges": [6, 4, 2, 0, -1], "further_charges_may_be_stable": true, "transition_levels": [{"charges": "+6/+4", "above_valence_band_eV": 2.0, "below_conduction_band_eV": 4.22}, {"charges": "+4/+2", "above_valence_band_eV": 2.11, "below_conduction_band_eV": 4.11}, {"charges": "+2/0", "above_valence_band_eV": 2.83, "below_conduction_band_eV": 3.39}, {"charges": "0/-1", "above_valence_band_eV": 5.4, "below_conduction_band_eV": 0.81}]}}}, "formation_energy_from_the_elements_in_mid_gap": {"about": "The guest comes from its element at 0 K, and any atom that it replaces returns to its own, so no compound limits their chemical potentials. The Fermi level is in the middle of HSE06's gap, and each method has its own lowest charge there. The elements have r²SCAN's structures and magnetic orders in each method, but for weak moments and moves worth under 0.05 eV, and any change that r²SCAN found in a larger supercell is added in each. Unless it's noted otherwise, the r²SCAN and rev-vdW-DF2 values are VASP's, shifted by our DFT code's difference from it on single points in r²SCAN. The HSE06 value comes from the same code and supercells as its levels, with no dispersion forces. The rev-vdW-DF2 value comes from single points in VASP on r²SCAN's structures and spins, at each charge within 0.5 eV of the lowest in r²SCAN. HSE06's and rev-vdW-DF2's formation energies haven't been checked against measurements.", "r²SCAN": {"program": "VASP, shifted towards our DFT code", "charge": 0, "energy_eV": 3.79}, "HSE06": {"program": "our DFT code", "charge": 0, "energy_eV": 3.63, "by_charge_with_fermi_level_at_valence_band_top_eV": {"+6": -4.46, "+4": -2.57, "+2": -0.19, "0": 3.63, "−1": 8.15}}, "rev-vdW-DF2": {"program": "VASP, shifted towards our DFT code", "charge": 0, "energy_eV": 3.94}, "agreement": {"on_the_sign": "they agree", "spread_eV": 0.31, "spread_as_percent_of_the_mean_size": 8}}, "explaining_quantities": {"about": "These are for the first supercell, and the charges that came out stable, except those whose energy is only an estimate. Each functional relaxes from the last one's structure, and stops once it's predicted to gain under 8 meV more (16 in r²SCAN, after its first step), so distances may be a few hundredths of an Å off its own minimum, or still the last one's. One k-point can split bonds that should be equal, by as much as 6% for a soft centre in a narrow gap, and so a splitting of that size doesn't show a real distortion. A guest's move off its site may be false too. Orbitals are Kohn–Sham ones at the supercell's one k-point, which misses the band edges, and count from that functional's own valence-band top with no correction for the cell's charge, so they aren't transition levels. The nearest atoms needn't all be bonded.", "host_band_edges_on_r²SCAN's_structure_with_the_mean_potentials_aligned": {"r²SCAN": {"valence_band_top_eV": 0.0, "conduction_band_bottom_eV": 3.9}, "HSE06": {"valence_band_top_eV": -0.68, "conduction_band_bottom_eV": 4.25}}, "host_static_permittivity_in_r²SCAN_principal_values": [17.3, 17.3, 17.3], "r²SCAN": {"moments_and_shares": "within VASP's atomic spheres", "nearest_atoms_of_the_replaced_atom_Å": {"La": [2.42, 2.42, 2.45, 2.5]}, "by_charge": {"+6": {"nearest_atoms_Å": {"O": [1.73, 1.73, 2.68]}, "guest_off_its_site_Å": 2.5, "largest_move_of_a_host_atom_Å": 0.96, "the_cell's_moment_μB": 0, "highest_filled_orbital": {"percent_on_the_guest": 0}, "lowest_empty_orbital": {"eV": 2.97, "percent_on_the_guest": 23}}, "+4": {"nearest_atoms_Å": {"O": [2.72, 2.74]}, "guest_off_its_site_Å": 2.4, "largest_move_of_a_host_atom_Å": 0.4, "the_cell's_moment_μB": 0, "highest_filled_orbital": {"eV": 0.14, "percent_on_the_guest": 22}, "lowest_empty_orbital": {"eV": 3.33}}, "+2": {"nearest_atoms_Å": {"O": [1.87, 2.9], "La": [2.88, 3.06]}, "largest_move_of_a_host_atom_Å": 0.45, "the_cell's_moment_μB": 0, "highest_filled_orbital": {"eV": 0.13, "percent_on_the_guest": 23}, "lowest_empty_orbital": {"eV": 2.93, "percent_on_the_guest": 36}}, "0": {"nearest_atoms_Å": {"La": [2.76, 2.79, 2.82, 3.16], "O": [3.05, 3.17, 3.38]}, "guest_off_its_site_Å": 0.69, "largest_move_of_a_host_atom_Å": 0.46, "the_cell's_moment_μB": 0, "highest_filled_orbital": {"eV": 0.62}, "lowest_empty_orbital": {"eV": 4.08, "percent_on_the_guest": 1}}, "-1": {"nearest_atoms_Å": {"La": [2.81, 2.82, 3.14], "O": [3.05, 3.19, 3.33]}, "guest_off_its_site_Å": 0.69, "largest_move_of_a_host_atom_Å": 0.45, "the_cell's_moment_μB": 1, "moment_on_the_guest_μB": 0.0, "highest_filled_orbital": {"eV": 3.27, "percent_on_the_guest": 2}, "lowest_empty_orbital": {"eV": 4.12, "percent_on_the_guest": 1}}}}, "HSE06": {"moments_and_shares": "Hirshfeld's and Voronoi's, in our DFT code", "nearest_atoms_of_the_replaced_atom_Å": {"La": [2.42, 2.43, 2.45, 2.5]}, "by_charge": {"+6": {"nearest_atoms_Å": {"O": [2.69]}, "guest_off_its_site_Å": 2.5, "largest_move_of_a_host_atom_Å": 1.0, "the_cell's_moment_μB": 0, "highest_filled_orbital": {"eV": -0.1, "percent_on_the_guest": 0}, "lowest_empty_orbital": {"eV": 4.09, "percent_on_the_guest": 16}}, "+4": {"nearest_atoms_Å": {"O": [2.74, 2.74]}, "guest_off_its_site_Å": 2.4, "largest_move_of_a_host_atom_Å": 0.39, "the_cell's_moment_μB": 0, "highest_filled_orbital": {"eV": 0.32, "percent_on_the_guest": 32}, "lowest_empty_orbital": {"eV": 4.42, "percent_on_the_guest": 5}}, "+2": {"nearest_atoms_Å": {"O": [1.86, 2.92], "La": [2.87, 3.07]}, "guest_off_its_site_Å": 1.72, "largest_move_of_a_host_atom_Å": 0.43, "the_cell's_moment_μB": 0, "highest_filled_orbital": {"eV": 0.24, "percent_on_the_guest": 33}, "lowest_empty_orbital": {"eV": 4.1, "percent_on_the_guest": 38}}, "0": {"nearest_atoms_Å": {"La": [2.78, 2.82, 3.16], "O": [3.04, 3.18, 3.38]}, "guest_off_its_site_Å": 0.69, "largest_move_of_a_host_atom_Å": 0.44, "the_cell's_moment_μB": 0, "highest_filled_orbital": {"eV": 0.79, "percent_on_the_guest": 47}, "lowest_empty_orbital": {"eV": 5.13, "percent_on_the_guest": 1}}, "-1": {"nearest_atoms_Å": {"La": [2.81, 2.81, 3.14], "O": [3.05, 3.18, 3.33]}, "guest_off_its_site_Å": 0.68, "largest_move_of_a_host_atom_Å": 0.45, "the_cell's_moment_μB": 1, "moment_on_the_guest_μB": 0.01, "highest_filled_orbital": {"eV": 3.73, "percent_on_the_guest": 2}, "lowest_empty_orbital": {"eV": 5.19, "percent_on_the_guest": 1}}}}, "DD-RSH-CAM": {"moments_and_shares": "Hirshfeld's and Voronoi's, in our DFT code", "nearest_atoms_of_the_replaced_atom_Å": {"La": [2.41, 2.43, 2.45, 2.49]}, "by_charge": {"+6": {"nearest_atoms_Å": {"O": [1.68, 1.68, 2.7]}, "guest_off_its_site_Å": 2.5, "largest_move_of_a_host_atom_Å": 1.04, "the_cell's_moment_μB": 0, "highest_filled_orbital": {"eV": -0.09, "percent_on_the_guest": 0}, "lowest_empty_orbital": {"eV": 5.43, "percent_on_the_guest": 12}}, "+4": {"nearest_atoms_Å": {"O": [2.75, 2.75]}, "guest_off_its_site_Å": 2.41, "largest_move_of_a_host_atom_Å": 0.41, "the_cell's_moment_μB": 0, "highest_filled_orbital": {"eV": 0.52, "percent_on_the_guest": 39}, "lowest_empty_orbital": {"eV": 5.68, "percent_on_the_guest": 5}}, "+2": {"nearest_atoms_Å": {"O": [2.97], "La": [2.86, 3.09]}, "guest_off_its_site_Å": 1.73, "largest_move_of_a_host_atom_Å": 0.44, "the_cell's_moment_μB": 0, "highest_filled_orbital": {"eV": 0.43, "percent_on_the_guest": 43}, "lowest_empty_orbital": {"eV": 5.62, "percent_on_the_guest": 34}}, "0": {"nearest_atoms_Å": {"La": [2.74, 2.78, 2.83, 3.17], "O": [3.03, 3.18, 3.37]}, "guest_off_its_site_Å": 0.7, "largest_move_of_a_host_atom_Å": 0.44, "the_cell's_moment_μB": 0, "highest_filled_orbital": {"eV": 1.04, "percent_on_the_guest": 53}, "lowest_empty_orbital": {"eV": 6.42, "percent_on_the_guest": 1}}, "-1": {"nearest_atoms_Å": {"La": [2.82, 2.82, 3.17], "O": [3.04, 3.19, 3.33]}, "guest_off_its_site_Å": 0.7, "largest_move_of_a_host_atom_Å": 0.45, "the_cell's_moment_μB": 1, "moment_on_the_guest_μB": 0.01, "highest_filled_orbital": {"eV": 4.21, "percent_on_the_guest": 2}, "lowest_empty_orbital": {"eV": 6.48, "percent_on_the_guest": 1}}}}}, "structure": {"host": {"relaxed_in": "r²SCAN", "relaxed_by": "our DFT code", "cell": {"a": 11.379}, "sites": [["La", "8a", 0, 0, 0], ["La", "24d", 0.2789, 0, 0.25], ["O", "48e", 0.102, 0.1393, 0.6285]], "starting_structure": "a calculated one from the Materials Project"}, "defect_in_r²SCAN": {"supercell_vectors_Å": [[0.0, 0.0, -11.379], [0.0, 11.379, 0.0], [11.379, 0.0, 0.0]], "the_16_nearest_atoms_from_the_guest_by_charge_Å": {"+6": [["O", 0.61, -1.15, 1.11], ["O", -1.1, 0.87, 1.02], ["O", -1.1, -0.97, -0.92], ["O", 1.74, -1.37, -1.5], ["O", 1.78, 1.44, 1.42], ["La", 3.04, -0.04, 0.03], ["La", 0.29, -0.2, -3.16], ["La", 0.29, 3.14, 0.39], ["La", 0.26, -3.22, -0.33], ["La", 0.31, 0.14, 3.23], ["La", -3.29, -0.03, 0.03], ["O", -1.29, 1.34, -3.95], ["O", -0.84, 4.05, -1.41], ["O", -1.28, -1.38, 4.05], ["O", -0.87, -4.21, 1.41], ["O", -3.98, 1.44, -1.68]], "+4": [["O", -1.13, -1.01, -0.99], ["O", -1.12, 0.94, 1.07], ["O", 1.78, -1.47, -1.43], ["O", 1.81, 1.3, 1.59], ["La", 3.03, -0.3, 0.28], ["La", 0.36, -0.3, -3.04], ["La", 0.35, 3.02, 0.52], ["O", 1.69, -1.94, 1.69], ["La", 0.4, -3.11, -0.04], ["La", 0.42, -0.24, 3.12], ["La", -3.22, -0.13, 0.16], ["O", -0.77, 3.97, -1.25], ["O", -1.23, 1.25, -3.87], ["O", -3.93, 1.34, -1.55], ["O", -3.81, -1.62, 1.88], ["O", -1.21, 4.03, 1.82]], "+2": [["O", -1.17, 1.21, 0.82], ["La", -0.15, 0.15, 2.87], ["O", 1.33, -1.5, -2.09], ["La", -0.25, -2.92, -0.89], ["La", 2.95, -0.05, -0.92], ["O", 1.65, 1.6, -2.07], ["O", -1.87, -1.39, -2.06], ["La", -0.03, 3.02, -0.83], ["La", -3.04, 0.35, -0.83], ["La", -0.12, 0.11, -3.26], ["O", -1.56, 1.77, -2.31], ["O", -1.61, -1.61, 3.43], ["O", 1.36, 1.85, 3.43], ["O", 1.5, -1.29, 3.72], ["La", 2.46, -2.81, 2.13], ["O", -1.6, -3.92, 0.81]], "0": [["La", -0.97, 0.95, 2.4], ["La", 2.34, 0.56, -1.42], ["La", -0.79, -2.31, -1.41], ["O", -2.1, 2.15, 0.49], ["La", 1.71, -2.05, 1.69], ["O", 0.73, -0.98, -2.93], ["O", 0.9, 2.18, -2.42], ["O", -2.41, -0.73, -2.39], ["O", 0.74, -0.58, 3.38], ["O", 3.4, -0.9, 0.35], ["O", 0.81, -3.52, -0.01], ["La", -0.74, 3.49, -1.05], ["La", -0.78, 0.73, -3.65], ["La", -3.57, 1.04, -1.08], ["O", -2.33, -0.91, 3.04], ["O", -2.23, -3.26, 0.34]], "-1": [["La", -0.98, 0.93, 2.38], ["La", 2.34, 0.59, -1.45], ["La", -0.8, -2.31, -1.4], ["O", -2.1, 2.15, 0.49], ["La", 1.7, -2.05, 1.67], ["O", 0.7, -1.0, -2.95], ["O", 0.8, 2.17, -2.4], ["O", -2.42, -0.74, -2.4], ["O", 0.73, -0.59, 3.37], ["O", 3.41, -0.92, 0.36], ["O", 0.8, -3.52, -0.01], ["La", -0.75, 3.49, -1.06], ["La", -0.79, 0.72, -3.65], ["La", -3.57, 1.03, -1.08], ["O", -2.34, -0.93, 3.04], ["O", 3.33, 2.13, 0.03]]}}}, "notes": {"on all the methods": ["Charges from +6 to −2 were calculated, in a supercell of 80 atoms whose images lie 11.4 Å apart. There, at one mean-value k-point, away from Γ, VASP relaxed 129 defect structures with PBEsol, and then, with r²SCAN, the best at each charge that the defect held. A relaxation stops, often at its first step in the second functional, once it is predicted to gain under 4 meV more in the first or 8 meV in the second (16 after its first step), and that gain is counted. One that runs out of steps may have up to 50 meV left. The size correction (after Kumagai and Oba) uses a static permittivity of 17.3. Of the structures in PBEsol, 48 began from random distortions, at charges of +6, +4, +2, +1, 0 and −1. Where PBEsol left other forms near the best there, the lowest few were relaxed in r²SCAN too. Last, 17 in PBEsol began from the best structure of a nearby charge. That stage found no clearly lower state that is counted. Since the first supercell's size can decide between close structures, two more of them, at a charge of +6, were relaxed in r²SCAN in a larger one too. No clearly lower state came of that.", "No charge more positive than +6 was calculated, though it may reach one, so a level may be missing, and the formation energy too high.", "At a charge of +4 and +6 it has moved so far that it is really an interstitial beside a vacancy.", "An electron that might trap itself beside it wasn't sought.", "Only the nearest neighbours are listed, so longer bonds may be left out.", "Every value leaves out spin–orbit coupling, which in r²SCAN hardly changes the host's gap.", "The host was relaxed with its symmetry kept. On a coarser k-mesh that both codes took, VASP's gap with the supercell's PAW files differs from our DFT code's in HSE06 by +0.018 eV (+0.4%), and in DD-RSH-CAM by −0.001 eV (+0.0%).", "DD-RSH-CAM's share of exact exchange comes from the electronic permittivity in r²SCAN, and wasn't made self-consistent. Fitted to the screening in the random-phase approximation on r²SCAN's bands, its inverse range is 1.35 Å⁻¹.", "The search can still miss a lower structure. In 91 settled defects of a random sample, twelve further random starting structures at each charge that they held lowered the least energy at some Fermi level by over 0.1 eV in 11, in r²SCAN's first supercell. The median of those falls was 0.4 eV (17% of the gap), and the largest 1.9 eV. Counting unstable charges too, 27 of 424 states fell by over 0.1 eV. This record's values include no such further random structures.", "To scale any error here, 0.1 eV is 2% of this crystal's gap in HSE06. The tests and other runs of ours that the methods' notes cite mostly used earlier builds of the programs."], "on r²SCAN": ["Aligned by the mean electrostatic potential, HSE06's valence-band top lies 0.67 eV below r²SCAN's, and its conduction-band bottom 0.35 eV above r²SCAN's, whose gap is 3.90 eV with the supercell's settings. Unless it is said below, a deep level stays put while those edges move, so its depth changes by that edge's shift.", "With r²SCAN, VASP also relaxed the states that are stable or nearly so in a larger supercell, of 160 atoms whose images lie 16.1 Å apart, and corrected them likewise. That changed their energies by +0.46 eV at +6, +0.29 eV at +5, +0.13 eV at +4, +0.10 eV at +3, +0.02 eV at +2, −0.03 eV at +1, −0.08 eV at +1 with the hole trapped, −0.05 eV at 0 and +0.01 eV at −1. The results include those changes, while the structures and the relaxation that follows a capture are the first cell's. Any other charge takes the change of the nearest one that was repeated without a trapped carrier. Counting from the valence-band top, the first cell alone gave (+6/+4) at 0.95 eV; (+4/+2) at 1.12 eV; (+2/0) at 1.86 eV; (0/−1) at 4.37 eV. A still larger cell might move (+6/+4) by up to as much again, either way.", "The level (+6/+4) takes more than one electron at once (negative U), and there the charge +5 lies 0.59 eV higher. The level (+4/+2) takes more than one electron at once (negative U), and there the charge +3 lies 0.54 eV higher. The level (+2/0) takes more than one electron at once (negative U), and there the charge +1 lies 0.14 eV higher with its hole self-trapped (and its self-interaction taken out).", "At a charge of 0, it has 4 La at 2.76 to 3.16 Å and 2 O at 3.05 to 3.17 Å, where O had 4 La at 2.42 to 2.50 Å and 1 O at 3.09 Å, and lies 0.7 Å off the site. At a charge of +2, it has 1 O at 1.87 Å, where O had 4 La at 2.42 to 2.50 Å (of which 4 La are now 2.88 to 4.30 Å away), and lies 1.7 Å off the site. At a charge of +6, it has 3 O at 1.73 Å, where O had 4 La at 2.42 to 2.50 Å (of which 4 La are now 3.04 to 5.16 Å away), and lies 2.5 Å off the site, and one O atom has moved 1.0 Å off its site.", "The following capture's numbers are only for information, and aren't settled, since one of its two states is never stable. At a charge of +1 the defect can capture an electron from the conduction-band bottom, which frees 3.24 eV. The atoms then move, by 6.5 amu^½ Å in mass-weighted distance, and give 1.28 eV to phonons, so the emission peaks at 1.96 eV. Of that relaxation, 0.31 eV is the correction for the cell's size, mostly for the ions' polarisation beyond it. The motion and its forces are only those within the cell. By the forces that set off that motion, the phonons' mean energy is 42 meV, and so the Huang–Rhys factor is 30. That makes the band 0.55 eV wide at half its height in the cold, and 0.67 eV at 300 K. The two states' parabolas cross 0.75 eV up, which is the classical barrier to capture without light. Any error in HSE06's gap passes into these energies. This capture is at the level (+1/0), 1.68 eV above the valence-band top and 3.24 eV below the conduction-band bottom. That isn't among the levels above, since the state at a charge of +1 misses being stable by 0.14 eV where it comes nearest. In that state the hole traps itself. 38% of its orbital is on one O, with 35% on one Se and 6% on one La nearby. The O's 4 bonds to La, of 2.33 to 2.52 Å, lengthen by between 0.03 and 0.11 Å. Of the atoms that hold it, one O and one Se close from 3.05 to 2.44 Å.", "Much of the conduction-band bottom lies on La, whose 4f levels r²SCAN misplaces, so the defect's levels are less sure than usual. At a charge of +6 the correction for the cell's size is 3.7 eV. It takes the charge as a point, and hasn't been tested here at so high a charge, so what rests on that state is less sure than usual.", "With the Fermi level at the valence-band top, the formation energy is 0.68 eV at a charge of +1. By these runs that charge is never stable.", "O₂ is taken as no richer than at 1000 K and 1 bar, and all else is at 0 K. With the Fermi level less than 0.85 eV above the valence-band top its energy is below zero, so it would form until it had pushed the Fermi level back.", "The size correction reaches 3.7 eV in the first supercell, so the energy at a charge of +6, +5 and +4 is less sure. HSE06 often makes so wide a gap too narrow, by a few tenths of an eV or, in the widest, by over 2 eV, so levels may lie further from one edge or both than is given, and one just inside the true gap may be missed. The edges' error also passes into the formation energies of charged states, and of those with a shallow or localised carrier.", "The chemical potentials rest on energies at 0 K in r²SCAN, by our DFT code, of the elements, the host and any competing phases, each relaxed within its symmetry and searched for lower magnetic states in small cells. Those phases were picked from lists of known and predicted crystals by earlier calculations and learned potentials' estimates, so one may have been missed. Unmeasured cells that seem to be only the host with a little of the guest weren't counted.", "The formation energy depends only on the difference between the two chemical potentials, and other pairs may give the same.", "Between the charges 0 and −1 this Se's Bader charge changes by only 0.02 e, so the carriers that make that difference probably lie mostly on the host's atoms."], "on HSE06": ["Our DFT code then relaxed the perfect cell and nine of the defect's structures in HSE06, on the same lattice. The perfect cell's atoms moved by up to 0.01 Å, which gained 0.01 eV, and the defect's structures were given the same moves beforehand. The valence-band top and the gap of 4.94 eV are HSE06's by our DFT code for the crystal's own cell, whose atoms were relaxed likewise, but on a k-mesh and with its symmetry kept. That widened the gap by 0.02 eV.", "At each structure's end our DFT code searched for a lower electronic state, with the net spin free. The atoms were held in that search, so it can miss a state that is lower only once they have moved. For the states that count it found none more than 0.03 eV lower.", "With r²SCAN, VASP also relaxed the states that are stable or nearly so in a larger supercell, of 160 atoms whose images lie 16.1 Å apart, and corrected them likewise. That changed their energies by +0.46 eV at +6, +0.29 eV at +5, +0.13 eV at +4, +0.10 eV at +3, +0.02 eV at +2, −0.08 eV at +1, −0.05 eV at 0 and +0.01 eV at −1. HSE06 wasn't run in that cell, and its energies at those charges are given the same changes. A still larger cell might move a level by up to as much again, either way. Any other charge takes the change of the nearest one that was repeated without a trapped carrier. Where its own hole is spread and not trapped, that state takes the change of the one without it.", "As the Fermi level rises through the gap, the defect's charge goes from +6 to +4, then +2, then 0, then −1. (+6/+4) lies 0.94 eV above the valence-band top and 4.00 eV below the conduction-band bottom. It takes more than one electron at once (negative U), and there the charge +5 lies 0.80 eV higher. (+4/+2) lies 1.19 eV above the valence-band top and 3.76 eV below the conduction-band bottom. It takes more than one electron at once (negative U), and there the charge +3 lies 0.70 eV higher. (+2/0) lies 1.91 eV above the valence-band top and 3.03 eV below the conduction-band bottom. It takes more than one electron at once (negative U), and there the charge +1 lies 0.25 eV higher. (0/−1) lies 4.51 eV above the valence-band top and 0.43 eV below the conduction-band bottom.", "Counting from the valence-band top, the study from r²SCAN's energies, in HSE06's gap of 4.92 eV on r²SCAN's structure, has (+6/+4) at 0.79 eV; (+4/+2) at 1.07 eV; (+2/0) at 1.82 eV; (0/−1) at 4.43 eV.", "At a charge of +2, it has 1 O at 1.86 Å, where O had 4 La at 2.42 to 2.50 Å (of which 4 La are now 2.87 to 4.33 Å away), and lies 1.7 Å off the site. At a charge of +6, it has 3 O at 1.70 Å, where O had 4 La at 2.42 to 2.50 Å (of which 4 La are now 3.05 to 5.17 Å away), and lies 2.5 Å off the site, and one O atom has moved 1.0 Å off its site.", "The defect's own relaxation in HSE06 gained 0.05 eV at +6, 0.07 eV at +5, 0.05 eV at +4, 0.04 eV at +3, 0.03 eV at +2, 0.02 eV at +1, 0.02 eV at 0 and 0.01 eV at −1.", "The following capture's numbers are only for information, and aren't settled, since one of its two states isn't counted as stable. At a charge of +2 the defect can capture an electron from the conduction-band bottom, which frees 2.78 eV. Of that relaxation, 0.32 eV is the correction for the cell's size, mostly for the ions' polarisation beyond it. The motion and its forces are only those within the cell. By the forces that set off that motion, the phonons' mean energy is 50 meV, and so the Huang–Rhys factor is 37. That makes the band 0.72 eV wide at half its height in the cold, and 0.84 eV at 300 K. The two states' parabolas cross 0.11 eV up, which is the classical barrier to capture without light. Any error in HSE06's gap passes into these energies. This capture is at the level (+2/+1), 2.16 eV above the valence-band top and 2.78 eV below the conduction-band bottom. That isn't among the levels above, since the state at a charge of +1 misses being stable by 0.25 eV where it comes nearest. In that state, with one unpaired electron and 78% of the atoms' spin on one O and one Se, it has 1 O at 2.37 Å and 1 La at 2.80 Å, where O had 4 La at 2.42 to 2.50 Å (of which 3 La are now 2.93 to 3.93 Å away), and lies 1.4 Å off the site.", "Much of the conduction-band bottom lies on La, whose 4f levels r²SCAN misplaces, so the defect's levels are less sure than usual. At a charge of +6 the correction for the cell's size is 2.9 eV. It takes the charge as a point, and hasn't been tested here at so high a charge, so what rests on that state is less sure than usual.", "HSE06 often makes so wide a gap too narrow, by a few tenths of an eV or, in the widest, by over 2 eV, so levels may lie further from one edge or both than is given, and one just inside the true gap may be missed."], "on DD-RSH-CAM": ["Our DFT code then relaxed the perfect cell and nine of the defect's structures in DD-RSH-CAM, on the same lattice. The perfect cell's atoms moved by up to 0.01 Å, which gained 0.02 eV, and the defect's structures were given the same moves beforehand. The valence-band top and the gap of 6.22 eV are DD-RSH-CAM's by our DFT code for the crystal's own cell, whose atoms were relaxed likewise, but on a k-mesh and with its symmetry kept. That widened the gap by 0.03 eV. DD-RSH-CAM's share of exact exchange falls from 100% at short range to 25% at long range, which is the inverse of the crystal's electronic permittivity, and is half way between at 0.4 Å.", "At each structure's end our DFT code searched for a lower electronic state, with the net spin free. The atoms were held in that search, so it can miss a state that is lower only once they have moved. For the states that count it found none more than 0.03 eV lower.", "With r²SCAN, VASP also relaxed the states that are stable or nearly so in a larger supercell, of 160 atoms whose images lie 16.1 Å apart, and corrected them likewise. That changed their energies by +0.46 eV at +6, +0.29 eV at +5, +0.13 eV at +4, +0.10 eV at +3, +0.02 eV at +2, −0.08 eV at +1, −0.05 eV at 0 and +0.01 eV at −1. DD-RSH-CAM wasn't run in that cell, and its energies at those charges are given the same changes. A still larger cell might move a level by up to as much again, either way. Any other charge takes the change of the nearest one that was repeated without a trapped carrier. Where its own hole is spread and not trapped, that state takes the change of the one without it.", "As the Fermi level rises through the gap, the defect's charge goes from +6 to +4, then +2, then 0, then −1. (+6/+4) lies 2.00 eV above the valence-band top and 4.22 eV below the conduction-band bottom. It takes more than one electron at once (negative U), and there the charge +5 lies 0.86 eV higher. (+4/+2) lies 2.11 eV above the valence-band top and 4.11 eV below the conduction-band bottom. It takes more than one electron at once (negative U), and there the charge +3 lies 0.66 eV higher. (+2/0) lies 2.83 eV above the valence-band top and 3.39 eV below the conduction-band bottom. It takes more than one electron at once (negative U), and there the charge +1 lies 0.22 eV higher. (0/−1) lies 5.40 eV above the valence-band top and 0.81 eV below the conduction-band bottom.", "Counting from the valence-band top, the study from r²SCAN's energies, in HSE06's gap of 4.9 eV, has (+6/+4) at 0.79 eV; (+4/+2) at 1.07 eV; (+2/0) at 1.82 eV; (0/−1) at 4.43 eV. That puts (+6/+4) 4.14 eV, (+4/+2) 3.86 eV, (+2/0) 3.10 eV and (0/−1) 0.49 eV below HSE06's conduction-band bottom.", "At a charge of 0, it has 4 La at 2.74 to 3.17 Å and 2 O at 3.03 to 3.18 Å, where O had 4 La at 2.41 to 2.49 Å and 1 O at 3.09 Å, and lies 0.7 Å off the site. At a charge of +6, it has 3 O at 1.68 Å, where O had 4 La at 2.41 to 2.49 Å (of which 4 La are now 3.05 to 5.18 Å away), and lies 2.5 Å off the site, and one O atom has moved 1.0 Å off its site.", "The defect's own relaxation in DD-RSH-CAM gained 0.19 eV at +6, 0.18 eV at +5, 0.16 eV at +4, 0.11 eV at +3, 0.08 eV at +2, 0.03 eV at +1, 0.03 eV at 0 and 0.02 eV at −1.", "The following capture's numbers are only for information, and aren't settled, since one of its two states isn't counted as stable. At a charge of +2 the defect can capture an electron from the conduction-band bottom, which frees 3.17 eV. The atoms then move, by 4.7 amu^½ Å in mass-weighted distance, and give 2.05 eV to phonons, so the emission peaks at 1.12 eV. Of that relaxation, 0.32 eV is the correction for the cell's size, mostly for the ions' polarisation beyond it. The motion and its forces are only those within the cell. By the forces that set off that motion, the phonons' mean energy is 50 meV, and so the Huang–Rhys factor is 41. That makes the band 0.76 eV wide at half its height in the cold, and 0.87 eV at 300 K. The two states' parabolas cross 0.15 eV up, which is the classical barrier to capture without light. Any error in DD-RSH-CAM's gap passes into these energies. This capture is at the level (+2/+1), 3.05 eV above the valence-band top and 3.17 eV below the conduction-band bottom. That isn't among the levels above, since the state at a charge of +1 misses being stable by 0.22 eV where it comes nearest. In that state, with one unpaired electron and 81% of the atoms' spin on one O and one Se, it has 1 O at 2.36 Å and 1 La at 2.78 Å, where O had 4 La at 2.41 to 2.49 Å (of which 3 La are now 2.95 to 3.94 Å away), and lies 1.4 Å off the site.", "Much of the conduction-band bottom lies on La, whose 4f levels r²SCAN misplaces, so the defect's levels are less sure than usual. At a charge of +6 the correction for the cell's size is 3.0 eV. It takes the charge as a point, and hasn't been tested here at so high a charge, so what rests on that state is less sure than usual.", "In our tests on oxides of Zn, Cd or main-group metals, DD-RSH-CAM's gap was usually wider than the measured one, in nine of them by 0.7 eV on average. So this gap may be too wide, and levels may lie nearer one edge or both than is given."]}, "run_times": ["HSE06 single point, with a search for lower states, in our DFT code (80 atoms): 20 s on one H100.", "HSE06 relaxation, with a search for lower states, in our DFT code (80 atoms): 20 s on one H100.", "HSE06 band edges of the host in our DFT code (40 atoms): 65 s on 16 vCPUs (Intel Xeon).", "HSE06 relaxation of the host's own cell in our DFT code (40 atoms): 213 s on 8 vCPUs (Intel Xeon).", "HSE06 band edges of the host in our DFT code (40 atoms): 107 s on 8 vCPUs (AMD EPYC).", "HSE06 relaxation, with a search for lower states, in our DFT code, 9 runs (80 atoms): 1,296 to 5,395 s each on 8 vCPUs (AMD EPYC, Intel Xeon).", "DD-RSH-CAM single point, with a search for lower states, in our DFT code, 2 runs (80 atoms): 868 to 1,030 s each on 8 vCPUs (AMD EPYC).", "DD-RSH-CAM relaxation, with a search for lower states, in our DFT code, 10 runs (80 atoms): 792 to 13,904 s each on 8 vCPUs (AMD EPYC, Intel Xeon).", "DD-RSH-CAM band edges of the host in our DFT code (40 atoms): 56 s on 16 vCPUs (AMD EPYC).", "DD-RSH-CAM relaxation of the host's own cell in our DFT code (40 atoms): 200 s on 8 vCPUs (AMD EPYC).", "DD-RSH-CAM band edges of the host in our DFT code (40 atoms): 292 s on 8 vCPUs (Intel Xeon).", "HSE06 single point, with a search for lower states, in our DFT code (80 atoms): 571 s on 8 vCPUs (AMD EPYC).", "HSE06 single point of a reference in our DFT code, 2 runs (2 to 3 atoms): 10 to 26 s each on 8 vCPUs (AMD EPYC).", "r²SCAN single point, with a search for lower states, in our DFT code, 6 runs (80 atoms): 66 to 197 s each on 8 vCPUs (AMD EPYC).", "r²SCAN single point of a reference in our DFT code, 2 runs (2 to 3 atoms): 4 to 9 s each on 8 vCPUs (AMD EPYC).", "G₀W₀ of the host in our DFT code (40 atoms): 53 s on 16 vCPUs (AMD EPYC).", "G₀W₀ of a doped supercell in our DFT code, 4 runs (80 atoms): 153 to 181 s each on 16 vCPUs (AMD EPYC)."]}